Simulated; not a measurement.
{"formula": "LiBaAlAs2", "space_group": "C2/m", "property": "effective masses", "method": {"name": "r²SCAN without spin–orbit coupling or phonons, as the bare bands' conductivity masses, averaged over each edge's carriers at 300 K", "program": "The DFT code and BoltzTraP2 26.3.1", "known_error": "In our tests against HSE06 with spin–orbit coupling, r²SCAN's mean masses were 8% off for the electrons of 12 semiconductors and 13% off for the holes of nine, which were mostly too light."}, "notes": ["A carrier's mass is the harmonic mean over directions.", "The distance to the next band is the least at one k-point, among the states within 0.1 eV of the edge.", "Coordinates of k are in the reciprocal axes of the conventional cell."], "caution": "Some of these results are doubtful; see the notes after them.", "values": {"electron_mass_mₑ": 0.37, "electron_masses_by_direction_mₑ": {"along b": 0.14, "at 6° from c": 1.2, "at 6° from the normal to the bc plane": 3.0}, "electron_density_of_states_mass_mₑ": 0.83, "effective_density_of_conduction_states_at_300_K_per_cm3": 1.9e+19, "conduction_bottom_at": "zone-boundary point k = (1, 0, 0)", "distance_to_the_next_conduction_band_eV": 0.76, "hole_mass_mₑ": 0.53, "hole_masses_by_direction_mₑ": {"along b": 0.25, "at 16° from the normal to the ab plane": 0.89, "at 16° from a": 2.3}, "hole_density_of_states_mass_mₑ": 1.4, "effective_density_of_valence_states_at_300_K_per_cm3": 4.2e+19, "valence_top_at": "near k = (0.58, 0, −0.16)", "distance_to_the_next_valence_band_eV": 0.01}, "structure": {"cell": {"a": 13.433, "b": 4.198, "c": 10.174, "beta": 122.48}, "sites": [["Li", "4i", 0.1486, 0, 0.432], ["Ba", "4i", 0.3213, 0, 0.8544], ["Al", "4i", 0.468, 0, 0.3253], ["As", "4i", 0.054, 0, 0.8343], ["As", "4i", 0.3371, 0, 0.4238]], "relaxed_in": "r²SCAN", "starting_structure": "a calculated one from the Alexandria database"}, "ground_state": {"method": "r²SCAN", "program": "dft", "energy_above_hull_meV_per_atom": 19, "magnetic_order": "none"}, "notes_on_the_results": {"notes": ["With spin–orbit coupling the valence top is at Γ, so the holes' masses may differ from these.", "The remaining notes are on the crystal's structure and ground state.", "The crystal lies 19 meV per atom above another structure of this formula, one from our own calculations in space group I-4m2.", "At its size, the gap in r²SCAN is typically 20 to 40% too narrow, by our tests, and can be under half the real one."]}, "run_times": {"this_property": ["r²SCAN single point with band energies, 3 runs (10 atoms, 48 k-points): from 10 s (bands at 1 k-point) to 29 s (bands at 69 k-points) on 4 vCPUs (Intel Xeon), summing to 65 s.", "r²SCAN single point with band energies, 4 runs (10 atoms, 48 k-points): from 7 s (bands at 320 k-points) to 13 s (bands at 281 k-points) on 16 vCPUs, summing to 44 s.", "BoltzTraP2, band interpolation and Boltzmann transport (10 atoms, 5 bands, 609 irreducible k-points): 38 s on 4 vCPUs (AMD EPYC).", "Together these used 19 vCPU-minutes."]}}